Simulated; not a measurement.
{"material": "Ag on In₂AsP(001)", "family": "semiconductors under one contact", "design": {"semiconductor": "In2AsP", "face": "(001)", "contact": "Ag"}, "name": "Ag on In₂AsP(001)", "semiconductor": "In2AsP", "semiconductor_face": "(001)", "contact": "Ag", "contact_structure": "fcc", "contact_space_group": "Fm-3m", "spin": "none, so any magnetic order is left out", "terminating_element": null, "segregated_element": null, "method": "Periodic cells of alternating semiconductor and contact, each with two interfaces and its own orientation of the contact, which takes the strain. The learned potential PET-MAD chose each cell's endings and arrangement. Our DFT code then relaxed all but the semiconductor's middle in r²SCAN (PAW, 480 eV). A barrier joins r²SCAN's Fermi level to the bulk's HSE06 band edges through the electrostatic potential in that middle, with spin–orbit coupling in the valence edge. It and the interface energy are means of the cell's two interfaces. The interface energy is against the bulk semiconductor and the strained contact, whose strain energy is the learned potential's, at the chemical potentials given, which are in the middle of any range that is left free, and against the pure element for any added atoms. That with no reservoir has each cell at the potentials that favour it least, of those that the two crystals allow with the difference between the two mixed elements held as given. A relaxation has settled once its forces are under 0.12 eV/Å and the next step promises under 0.03 eV, or once they are under 0.35 eV/Å and two steps have gained under 0.03 eV.", "check_against_measurements": {"summary": "The calculated electron barriers were compared with 84 published values, for cleanly laid metals and a few silicides on 16 semiconductors, and their difference between two semiconductors under one contact was 0.42 eV off (root mean square), or 0.38 eV without two partly finished cases. Diamond, SiC, GaN and ZnO were then set aside, as their barriers had been 0.6 to 1.2 eV off in separate checks of changing the contact, and on the other eleven it was 0.30 eV off, against 0.58 eV for predicting none, with barriers that were 0.16 eV too low on average, and nearly 0.4 eV on ZnS, ZnTe and CdTe. The difference between two contacts on one III–V crystal was worse than predicting none, and so was that between two nitrides or other such compounds on Si or Ge. On Ge, counting a later comparison, six of the seven contacts that were calculated under 0.35 eV measure 0.49 to 0.60. The ordered alloys, InAs, GaSb, AlSb, AlP, BP, BAs, BeTe, CdSe, the polar faces of CdS, compound contacts on any of these but Si and Ge, hole barriers, interface energies and the effect of changing the face are unchecked.", "properties": {"electron barrier": {"bar": "missed, with an error in a change of 0.42 eV, against a bar of 0.40 and 1.50 for predicting no change, once two partly finished cases are counted", "least_change_taken_as_resolved": "0.45 eV"}}, "failed": {"a barrier's change between two contacts on one III–V crystal": "an error in a change of 0.22 eV, against a bar of 0.40 and 0.17 for predicting no change", "a barrier's change between two nitrides or other such compounds on Si or Ge": "an error in a change of 0.36 eV, against a bar of 0.40 and 0.26 for predicting no change"}}, "notes": ["arsenic's chemical potential is against its layers as r²SCAN relaxed them, which lie much further apart than in grey arsenic", "every interface is clean and at 0 K; the search lets the outer 3 to 4 Å of each crystal mix, which for a reactive metal can take up most or all of the contact, as that may be only 11 Å thick", "the search is short and can miss the lowest arrangement, and the barriers have no image lowering or band bending", "the k-mesh is shifted to leave out the zone's centre, so states at a band's very edge aren't sampled; a negative barrier means that the Fermi level lies in the band, and its size is rough", "VASP supplied the band edges' small steps from the k-mesh to the true extrema, and the spin–orbit shift", "the two mixed elements' chemical potentials differ as the energies of formation of InAs and InP do, or as nearly as the contact allows", "In₂AsP is an ordered crystal, which stands for the alloy with equal parts"], "caution": "Some of these results are doubtful; see the notes after them.", "electron_barrier_eV": -0.03, "hole_barrier_eV": 0.78, "hse06_band_gap_eV": 0.75, "interface_energy_J_per_m2": 0.71, "interface_energy_with_no_reservoir_J_per_m2": 0.79, "values_are": "means over the cells", "cells_without_a_result": 0, "barrier_standard_error_eV": 0.07, "barrier_standard_error_is": "from the 0.14 eV by which such a contact's cells usually scatter", "chemical_potentials_against_the_elements_eV": {"In": -0.37, "As": -0.39, "P": -0.37, "Ag": 0.0}, "cells": [{"contact_face": "(110)", "contact_strains_percent": [3.5, -2.5], "area_angstrom2": 72.2, "formula": "Ag54As20In40P20", "electron_barrier_eV": 0.12, "hole_barrier_eV": 0.63, "interface_energy_J_per_m2": 0.7, "k_mesh": [4, 4, 1], "largest_force_eV_per_angstrom": 0.024, "relaxation_settled": true, "thickest_mixed_layer_angstrom": 0.0, "contact_atoms": 54, "contact_atoms_over_3.6_angstrom_from_the_semiconductors": 32, "structure_from_the_learned_potential": {"lattice_angstrom": [[8.495, 0.0, 0.0], [0.0, 8.496, 0.0], [2.118, -0.864, 42.879]], "species": ["Ag", "Ag", "Ag", "Ag", "Ag", "Ag", "Ag", "Ag", "Ag", "Ag", "Ag", "Ag", "Ag", "Ag", "Ag", "Ag", "Ag", "Ag", "P", "P", "P", "P", "In", "In", "In", "In", "As", "As", "As", "As", "In", "In", "In", "In", "P", "P", "P", "P", "In", "In", "In", "In", "As", "As", "As", "As", "In", "In", "In", "In", "P", "P", "P", "P", "In", "In", "In", "In", "As", "As", "As", "As", "In", "In", "In", "In", "P", "P", "P", "P", "In", "In", "In", "In", "As", "As", "As", "As", "In", "In", "In", "In", "P", "P", "P", "P", "In", "In", "In", "In", "As", "As", "As", "As", "In", "In", "In", "In", "Ag", "Ag", "Ag", "Ag", "Ag", "Ag", "Ag", "Ag", "Ag", "Ag", "Ag", "Ag", "Ag", "Ag", "Ag", "Ag", "Ag", "Ag", "Ag", "Ag", "Ag", "Ag", "Ag", "Ag", "Ag", "Ag", "Ag", "Ag", "Ag", "Ag", "Ag", "Ag", "Ag", "Ag", "Ag", "Ag"], "cartesian_positions_angstrom": [[2.121, 2.313, -17.576], [6.369, 2.313, -17.575], [2.122, 7.987, -17.565], [6.369, 7.987, -17.565], [6.369, 5.116, -17.585], [2.122, 5.116, -17.585], [8.491, 6.552, -16.203], [4.244, 6.552, -16.203], [8.492, 0.885, -16.1], [4.244, 0.885, -16.1], [4.244, 3.726, -16.11], [8.491, 3.726, -16.11], [2.121, 2.297, -14.697], [6.368, 2.296, -14.696], [2.12, 7.938, -14.663], [6.368, 7.938, -14.665], [6.371, 5.167, -14.655], [2.123, 5.168, -14.656], [8.495, 6.395, -13.608], [4.248, 6.395, -13.608], [8.493, 2.115, -13.536], [4.246, 2.115, -13.536], [0.004, 4.26, -12.076], [4.251, 4.26, -12.077], [8.496, -0.001, -12.043], [4.248, 8.494, -12.043], [2.128, 4.259, -10.514], [6.375, 4.259, -10.514], [6.373, 8.495, -10.493], [2.126, 8.495, -10.493], [6.37, 6.369, -8.946], [6.37, 2.136, -8.953], [2.123, 6.369, -8.946], [2.123, 2.136, -8.954], [8.495, 6.372, -7.501], [8.495, 2.124, -7.501], [4.247, 6.372, -7.501], [4.247, 2.124, -7.501], [0.0, 0.0, -6.048], [8.495, 4.248, -6.048], [4.247, 0.0, -6.048], [4.247, 4.248, -6.048], [6.371, 8.496, -4.501], [6.371, 4.248, -4.501], [2.124, 8.496, -4.501], [2.124, 4.248, -4.501], [6.371, 6.372, -2.952], [6.371, 2.124, -2.952], [2.124, 6.372, -2.952], [2.124, 2.124, -2.952], [8.495, 6.372, -1.5], [8.495, 2.124, -1.5], [4.247, 6.372, -1.5], [4.247, 2.124, -1.5], [0.0, 0.0, -0.047], [8.495, 4.248, -0.047], [4.247, 0.0, -0.047], [4.247, 4.248, -0.047], [6.371, 8.496, 1.5], [6.371, 4.248, 1.5], [2.124, 8.496, 1.5], [2.124, 4.248, 1.5], [6.371, 6.372, 3.048], [6.371, 2.124, 3.048], [2.124, 6.372, 3.048], [2.124, 2.124, 3.048], [8.495, 6.372, 4.501], [8.495, 2.124, 4.501], [4.247, 6.372, 4.501], [4.247, 2.124, 4.501], [0.0, 0.0, 5.954], [8.495, 4.248, 5.954], [4.247, 0.0, 5.954], [4.247, 4.248, 5.954], [6.371, 8.496, 7.501], [6.371, 4.248, 7.501], [2.124, 8.496, 7.501], [2.124, 4.248, 7.501], [6.365, 6.375, 9.044], [6.366, 2.122, 9.044], [2.119, 6.375, 9.044], [2.118, 2.122, 9.044], [-0.004, 2.107, 10.504], [4.242, 6.376, 10.504], [8.491, 6.378, 10.504], [4.242, 2.106, 10.504], [4.244, 4.244, 11.926], [-0.005, 4.244, 11.925], [4.245, 8.49, 11.977], [-0.003, 8.49, 11.977], [2.119, 4.231, 13.506], [6.367, 4.231, 13.506], [6.369, 8.48, 13.56], [2.119, 8.481, 13.557], [2.116, 2.143, 15.12], [6.363, 2.143, 15.12], [6.362, 6.321, 15.12], [2.115, 6.321, 15.119], [8.486, 4.28, 16.49], [4.238, 4.28, 16.489], [4.24, 7.108, 16.758], [8.487, 7.108, 16.758], [4.241, 1.453, 16.779], [8.488, 1.453, 16.779], [6.364, 2.877, 18.04], [6.363, 5.683, 18.037], [2.117, 2.877, 18.04], [2.116, 5.683, 18.036], [2.117, 0.031, 18.093], [6.365, 0.031, 18.093], [8.488, 4.279, 19.459], [4.24, 4.28, 19.459], [4.239, 7.12, 19.582], [8.487, 7.12, 19.582], [8.487, 1.441, 19.596], [4.24, 1.441, 19.596], [2.116, 5.688, 20.946], [6.363, 5.688, 20.946], [2.116, 0.03, 21.017], [6.363, 0.03, 21.017], [2.116, 2.871, 20.951], [6.363, 2.871, 20.951], [8.487, 7.106, 22.434], [4.24, 7.106, 22.433], [8.487, 1.446, 22.443], [4.239, 1.446, 22.443], [8.487, 4.276, 22.381], [4.24, 4.276, 22.381], [6.363, 0.027, 23.9], [2.116, 0.027, 23.899], [6.363, 2.86, 23.858], [2.116, 2.86, 23.859], [6.363, 5.688, 23.848], [2.116, 5.688, 23.848]]}, "structure_relaxed_in_r2scan": {"lattice_angstrom": [[8.495, 0.0, 0.0], [0.0, 8.496, 0.0], [2.117, -0.903, 42.844]], "species": ["Ag", "Ag", "Ag", "Ag", "Ag", "Ag", "Ag", "Ag", "Ag", "Ag", "Ag", "Ag", "Ag", "Ag", "Ag", "Ag", "Ag", "Ag", "P", "P", "P", "P", "In", "In", "In", "In", "As", "As", "As", "As", "In", "In", "In", "In", "P", "P", "P", "P", "In", "In", "In", "In", "As", "As", "As", "As", "In", "In", "In", "In", "P", "P", "P", "P", "In", "In", "In", "In", "As", "As", "As", "As", "In", "In", "In", "In", "P", "P", "P", "P", "In", "In", "In", "In", "As", "As", "As", "As", "In", "In", "In", "In", "P", "P", "P", "P", "In", "In", "In", "In", "As", "As", "As", "As", "In", "In", "In", "In", "Ag", "Ag", "Ag", "Ag", "Ag", "Ag", "Ag", "Ag", "Ag", "Ag", "Ag", "Ag", "Ag", "Ag", "Ag", "Ag", "Ag", "Ag", "Ag", "Ag", "Ag", "Ag", "Ag", "Ag", "Ag", "Ag", "Ag", "Ag", "Ag", "Ag", "Ag", "Ag", "Ag", "Ag", "Ag", "Ag"], "cartesian_positions_angstrom": [[2.122, 2.319, -17.556], [6.37, 2.319, -17.556], [2.122, 7.989, -17.572], [6.37, 7.989, -17.572], [6.37, 5.127, -17.578], [2.122, 5.127, -17.578], [8.493, 6.544, -16.209], [4.246, 6.544, -16.209], [8.493, 0.881, -16.116], [4.246, 0.881, -16.116], [4.246, 3.719, -16.127], [8.493, 3.719, -16.127], [2.122, 2.278, -14.686], [6.369, 2.278, -14.686], [2.122, 7.927, -14.693], [6.369, 7.927, -14.693], [6.37, 5.15, -14.674], [2.123, 5.15, -14.674], [8.494, 6.393, -13.624], [4.247, 6.393, -13.624], [8.493, 2.125, -13.546], [4.246, 2.125, -13.546], [0.002, 4.273, -12.093], [4.25, 4.273, -12.093], [8.496, -0.002, -12.076], [4.248, 8.493, -12.076], [2.126, 4.257, -10.519], [6.373, 4.257, -10.519], [6.372, 8.494, -10.51], [2.124, 8.494, -10.51], [6.371, 6.372, -8.958], [6.371, 2.13, -8.966], [2.124, 6.372, -8.958], [2.124, 2.13, -8.966], [8.495, 6.372, -7.501], [8.495, 2.124, -7.501], [4.247, 6.372, -7.501], [4.247, 2.124, -7.501], [0.0, 0.0, -6.048], [8.495, 4.248, -6.048], [4.247, 0.0, -6.048], [4.247, 4.248, -6.048], [6.371, 8.496, -4.501], [6.371, 4.248, -4.501], [2.124, 8.496, -4.501], [2.124, 4.248, -4.501], [6.371, 6.372, -2.952], [6.371, 2.124, -2.952], [2.124, 6.372, -2.952], [2.124, 2.124, -2.952], [8.495, 6.372, -1.5], [8.495, 2.124, -1.5], [4.247, 6.372, -1.5], [4.247, 2.124, -1.5], [0.0, 0.0, -0.047], [8.495, 4.248, -0.047], [4.247, 0.0, -0.047], [4.247, 4.248, -0.047], [6.371, 8.496, 1.5], [6.371, 4.248, 1.5], [2.124, 8.496, 1.5], [2.124, 4.248, 1.5], [6.371, 6.372, 3.048], [6.371, 2.124, 3.048], [2.124, 6.372, 3.048], [2.124, 2.124, 3.048], [8.495, 6.372, 4.501], [8.495, 2.124, 4.501], [4.247, 6.372, 4.501], [4.247, 2.124, 4.501], [0.0, 0.0, 5.954], [8.495, 4.248, 5.954], [4.247, 0.0, 5.954], [4.247, 4.248, 5.954], [6.371, 8.496, 7.501], [6.371, 4.248, 7.501], [2.124, 8.496, 7.501], [2.124, 4.248, 7.501], [6.368, 6.376, 9.053], [6.368, 2.121, 9.052], [2.121, 6.376, 9.053], [2.121, 2.121, 9.052], [-0.003, 2.11, 10.505], [4.244, 6.39, 10.508], [8.492, 6.39, 10.507], [4.244, 2.11, 10.506], [4.244, 4.25, 11.927], [-0.004, 4.25, 11.927], [4.244, 8.5, 12.0], [-0.004, 8.5, 12.0], [2.119, 4.253, 13.493], [6.367, 4.253, 13.493], [6.367, 8.501, 13.577], [2.12, 8.502, 13.577], [2.118, 2.185, 15.146], [6.364, 2.184, 15.146], [6.364, 6.324, 15.147], [2.117, 6.324, 15.147], [8.487, 4.281, 16.506], [4.24, 4.281, 16.506], [4.24, 7.107, 16.778], [8.488, 7.107, 16.778], [4.241, 1.455, 16.785], [8.488, 1.455, 16.785], [6.364, 2.876, 18.053], [6.364, 5.683, 18.046], [2.116, 2.876, 18.053], [2.116, 5.683, 18.046], [2.116, 0.03, 18.103], [6.364, 0.03, 18.103], [8.487, 4.278, 19.483], [4.24, 4.278, 19.483], [4.24, 7.116, 19.6], [8.487, 7.116, 19.6], [8.487, 1.436, 19.615], [4.24, 1.436, 19.615], [2.116, 5.685, 20.94], [6.363, 5.685, 20.94], [2.116, 0.022, 21.024], [6.363, 0.022, 21.024], [2.116, 2.862, 20.954], [6.363, 2.862, 20.954], [8.487, 7.099, 22.424], [4.239, 7.099, 22.424], [8.487, 1.435, 22.445], [4.239, 1.435, 22.445], [8.487, 4.265, 22.381], [4.24, 4.265, 22.381], [6.363, 0.013, 23.882], [2.116, 0.013, 23.882], [6.363, 2.845, 23.848], [2.116, 2.845, 23.848], [6.363, 5.668, 23.832], [2.116, 5.668, 23.832]]}}, {"contact_face": "(100)", "contact_strains_percent": [3.5, 3.5], "area_angstrom2": 36.1, "formula": "Ag26As8In18P10", "electron_barrier_eV": -0.06, "hole_barrier_eV": 0.81, "interface_energy_J_per_m2": 0.73, "k_mesh": [4, 4, 1], "largest_force_eV_per_angstrom": 0.033, "relaxation_settled": true, "thickest_mixed_layer_angstrom": 0.0, "contact_atoms": 26, "contact_atoms_over_3.6_angstrom_from_the_semiconductors": 12, "structure_from_the_learned_potential": {"lattice_angstrom": [[4.247, 4.248, 0.0], [-4.247, 4.248, 0.0], [-2.118, -2.133, 39.277]], "species": ["Ag", "Ag", "Ag", "Ag", "Ag", "Ag", "In", "Ag", "P", "P", "In", "In", "As", "As", "In", "In", "P", "P", "In", "In", "As", "As", "In", "In", "P", "P", "In", "In", "As", "As", "In", "In", "P", "P", "In", "In", "As", "As", "In", "In", "P", "P", "Ag", "In", "Ag", "Ag", "Ag", "Ag", "Ag", "Ag", "Ag", "Ag", "Ag", "Ag", "Ag", "Ag", "Ag", "Ag", "Ag", "Ag", "Ag", "Ag"], "cartesian_positions_angstrom": [[-0.052, 6.38, -17.226], [0.039, 2.133, -17.226], [2.116, 4.281, -17.19], [-2.129, 4.231, -17.186], [4.233, 4.257, -15.296], [-0.001, 4.257, -15.294], [-2.123, 2.138, -15.066], [2.121, 2.124, -15.055], [-0.038, 6.376, -13.576], [0.043, 2.128, -13.575], [0.004, 4.252, -12.039], [4.25, 4.253, -12.039], [-2.12, 4.254, -10.503], [2.128, 4.253, -10.502], [2.123, 2.129, -8.94], [2.123, 6.378, -8.941], [0.0, 6.372, -7.501], [0.0, 2.124, -7.501], [0.0, 0.0, -6.048], [0.0, 4.248, -6.048], [2.124, 4.248, -4.501], [-2.124, 4.248, -4.501], [2.124, 2.124, -2.952], [2.124, 6.372, -2.952], [0.0, 6.372, -1.5], [0.0, 2.124, -1.5], [0.0, 0.0, -0.047], [0.0, 4.248, -0.047], [2.124, 4.248, 1.5], [-2.124, 4.248, 1.5], [2.124, 2.124, 3.048], [2.124, 6.372, 3.048], [0.0, 6.372, 4.501], [0.0, 2.124, 4.501], [0.0, 0.0, 5.954], [0.0, 4.248, 5.954], [2.124, 4.248, 7.501], [-2.124, 4.248, 7.501], [2.119, 2.124, 9.038], [2.119, 6.373, 9.038], [-0.005, 6.323, 10.573], [-0.005, 2.157, 10.576], [-0.002, 4.242, 12.052], [4.239, 4.242, 12.068], [2.118, 2.122, 12.295], [-2.13, 2.133, 12.295], [2.146, 4.25, 14.188], [-2.153, 4.25, 14.193], [-0.005, 6.328, 14.228], [-0.005, 2.173, 14.228], [2.12, 2.125, 16.168], [-0.002, 4.25, 16.175], [-0.003, 0.002, 16.192], [-2.127, 2.124, 16.169], [-2.126, 4.249, 18.139], [-0.002, 2.125, 18.142], [-0.002, 6.373, 18.141], [2.122, 4.248, 18.139], [-2.125, 2.124, 20.111], [-0.001, 0.0, 20.105], [-0.001, 4.249, 20.088], [2.124, 2.124, 20.112]]}, "structure_relaxed_in_r2scan": {"lattice_angstrom": [[4.247, 4.248, 0.0], [-4.247, 4.248, 0.0], [-2.122, -2.13, 39.281]], "species": ["Ag", "Ag", "Ag", "Ag", "Ag", "Ag", "In", "Ag", "P", "P", "In", "In", "As", "As", "In", "In", "P", "P", "In", "In", "As", "As", "In", "In", "P", "P", "In", "In", "As", "As", "In", "In", "P", "P", "In", "In", "As", "As", "In", "In", "P", "P", "Ag", "In", "Ag", "Ag", "Ag", "Ag", "Ag", "Ag", "Ag", "Ag", "Ag", "Ag", "Ag", "Ag", "Ag", "Ag", "Ag", "Ag", "Ag", "Ag"], "cartesian_positions_angstrom": [[-0.048, 6.377, -17.259], [0.041, 2.13, -17.258], [2.12, 4.28, -17.233], [-2.127, 4.227, -17.23], [4.244, 4.253, -15.357], [-0.002, 4.253, -15.356], [-2.124, 2.128, -15.048], [2.123, 2.129, -15.072], [-0.024, 6.375, -13.538], [0.026, 2.127, -13.537], [0.002, 4.251, -12.027], [4.249, 4.251, -12.028], [-2.122, 4.247, -10.484], [2.125, 4.253, -10.484], [2.124, 2.126, -8.948], [2.124, 6.374, -8.945], [0.0, 6.372, -7.501], [0.0, 2.124, -7.501], [0.0, 0.0, -6.048], [0.0, 4.248, -6.048], [2.124, 4.248, -4.501], [-2.124, 4.248, -4.501], [2.124, 2.124, -2.952], [2.124, 6.372, -2.952], [0.0, 6.372, -1.5], [0.0, 2.124, -1.5], [0.0, 0.0, -0.047], [0.0, 4.248, -0.047], [2.124, 4.248, 1.5], [-2.124, 4.248, 1.5], [2.124, 2.124, 3.048], [2.124, 6.372, 3.048], [0.0, 6.372, 4.501], [0.0, 2.124, 4.501], [0.0, 0.0, 5.954], [0.0, 4.248, 5.954], [2.124, 4.248, 7.501], [-2.124, 4.248, 7.501], [2.12, 2.124, 9.04], [2.119, 6.372, 9.04], [-0.004, 6.344, 10.55], [-0.005, 2.146, 10.55], [-0.007, 4.245, 12.082], [4.242, 4.245, 12.059], [2.118, 2.122, 12.367], [-2.129, 2.124, 12.366], [2.145, 4.247, 14.239], [-2.156, 4.247, 14.241], [-0.005, 6.326, 14.267], [-0.006, 2.168, 14.267], [2.119, 2.123, 16.204], [-0.004, 4.247, 16.19], [-0.005, -0.0, 16.224], [-2.128, 2.123, 16.204], [-2.122, 4.247, 18.14], [-0.003, 2.118, 18.148], [-0.003, 6.377, 18.148], [2.114, 4.247, 18.14], [-2.126, 2.123, 20.084], [-0.003, -0.002, 20.1], [-0.003, 4.248, 20.063], [2.122, 2.123, 20.084]]}}, {"contact_face": "(111)", "contact_strains_percent": [1.4, -2.5], "area_angstrom2": 108.3, "formula": "Ag94As30In60P24", "electron_barrier_eV": -0.12, "hole_barrier_eV": 0.87, "interface_energy_J_per_m2": 0.69, "k_mesh": [4, 2, 1], "largest_force_eV_per_angstrom": 0.03, "relaxation_settled": true, "thickest_mixed_layer_angstrom": 0.0, "contact_atoms": 94, "contact_atoms_over_3.6_angstrom_from_the_semiconductors": 61, "structure_from_the_learned_potential": {"lattice_angstrom": [[0.0, 8.496, 0.0], [-12.742, -4.248, 0.0], [1.972, 4.208, 43.973]], "species": ["Ag", "Ag", "Ag", "Ag", "Ag", "Ag", "Ag", "Ag", "Ag", "Ag", "Ag", "Ag", "Ag", "Ag", "Ag", "Ag", "Ag", "Ag", "Ag", "Ag", "Ag", "Ag", "Ag", "Ag", "Ag", "Ag", "Ag", "Ag", "Ag", "Ag", "In", "Ag", "In", "Ag", "In", "In", "In", "In", "As", "As", "As", "As", "As", "As", "In", "In", "In", "In", "In", "In", "P", "P", "P", "P", "P", "P", "In", "In", "In", "In", "In", "In", "As", "As", "As", "As", "As", "As", "In", "In", "In", "In", "In", "In", "P", "P", "P", "P", "P", "P", "In", "In", "In", "In", "In", "In", "As", "As", "As", "As", "As", "As", "In", "In", "In", "In", "In", "In", "P", "P", "P", "P", "P", "P", "In", "In", "In", "In", "In", "In", "As", "As", "As", "As", "As", "As", "In", "In", "In", "In", "In", "In", "P", "P", "P", "P", "P", "P", "In", "In", "In", "In", "In", "In", "As", "As", "As", "As", "As", "As", "In", "In", "In", "In", "In", "In", "Ag", "Ag", "Ag", "Ag", "Ag", "Ag", "Ag", "Ag", "Ag", "Ag", "Ag", "Ag", "Ag", "Ag", "Ag", "Ag", "Ag", "Ag", "Ag", "Ag", "Ag", "Ag", "Ag", "Ag", "Ag", "Ag", "Ag", "Ag", "Ag", "Ag", "Ag", "Ag", "Ag", "Ag", "Ag", "Ag", "Ag", "Ag", "Ag", "Ag", "Ag", "Ag", "Ag", "Ag", "Ag", "Ag", "Ag", "Ag", "Ag", "Ag", "Ag", "Ag", "Ag", "Ag", "Ag", "Ag", "Ag", "Ag", "Ag", "Ag", "Ag", "Ag"], "cartesian_positions_angstrom": [[-8.925, -0.707, -16.914], [-8.927, 4.975, -16.917], [-3.806, 2.133, -16.9], [-8.911, 2.134, -16.905], [-11.477, 0.724, -16.889], [-3.822, -0.699, -16.88], [-6.376, 0.734, -16.887], [-11.479, 3.546, -16.894], [-6.375, 3.532, -16.886], [-3.821, 4.968, -16.875], [-6.347, -2.114, -16.876], [-11.439, -2.113, -16.882], [-1.276, 0.728, -16.867], [-1.279, 6.382, -16.86], [-1.275, 3.54, -16.862], [-7.233, 4.969, -14.561], [-7.233, -0.706, -14.558], [-9.843, 0.72, -14.55], [-4.715, 0.735, -14.538], [-9.844, 3.542, -14.551], [-4.714, 3.525, -14.536], [-12.354, -3.507, -14.528], [-12.352, -0.725, -14.524], [-2.169, -0.673, -14.465], [-2.168, 4.941, -14.46], [-12.385, 2.131, -14.456], [-4.698, 6.379, -14.434], [-9.721, -2.118, -14.351], [-2.17, 2.133, -14.359], [-7.348, 2.132, -14.343], [-8.5, 4.257, -12.199], [-5.472, 2.13, -12.197], [-8.498, 0.018, -12.197], [-11.575, -2.118, -12.184], [-4.202, -0.565, -12.09], [-4.207, 4.831, -12.087], [-0.051, 4.848, -12.082], [-0.043, 7.909, -12.084], [-10.61, 0.008, -10.569], [-6.386, 4.258, -10.567], [-6.384, -0.008, -10.565], [-10.606, 4.245, -10.565], [-2.123, -0.033, -10.539], [-2.127, 4.285, -10.539], [-10.625, -2.12, -8.941], [-10.622, 2.126, -8.935], [-6.369, -2.121, -8.933], [-6.363, 2.126, -8.942], [-2.125, 6.375, -8.936], [-2.124, 2.127, -8.987], [-8.495, -2.124, -7.501], [-8.495, 2.124, -7.501], [-4.247, 6.372, -7.501], [-4.247, 2.124, -7.501], [0.0, 6.372, -7.501], [0.0, 2.124, -7.501], [-8.495, 0.0, -6.048], [-8.495, 4.248, -6.048], [-4.247, 0.0, -6.048], [-4.247, 4.248, -6.048], [0.0, 0.0, -6.048], [0.0, 4.248, -6.048], [-10.618, 0.0, -4.501], [-10.618, 4.248, -4.501], [-6.371, 0.0, -4.501], [-6.371, 4.248, -4.501], [-2.124, 0.0, -4.501], [-2.124, 4.248, -4.501], [-10.618, -2.124, -2.952], [-10.618, 2.124, -2.952], [-6.371, -2.124, -2.952], [-6.371, 2.124, -2.952], [-2.124, 6.372, -2.952], [-2.124, 2.124, -2.952], [-8.495, -2.124, -1.5], [-8.495, 2.124, -1.5], [-4.247, 6.372, -1.5], [-4.247, 2.124, -1.5], [0.0, 6.372, -1.5], [0.0, 2.124, -1.5], [-8.495, 0.0, -0.047], [-8.495, 4.248, -0.047], [-4.247, 0.0, -0.047], [-4.247, 4.248, -0.047], [0.0, 0.0, -0.047], [0.0, 4.248, -0.047], [-10.618, 0.0, 1.5], [-10.618, 4.248, 1.5], [-6.371, 0.0, 1.5], [-6.371, 4.248, 1.5], [-2.124, 0.0, 1.5], [-2.124, 4.248, 1.5], [-10.618, -2.124, 3.048], [-10.618, 2.124, 3.048], [-6.371, -2.124, 3.048], [-6.371, 2.124, 3.048], [-2.124, 6.372, 3.048], [-2.124, 2.124, 3.048], [-8.495, -2.124, 4.501], [-8.495, 2.124, 4.501], [-4.247, 6.372, 4.501], [-4.247, 2.124, 4.501], [0.0, 6.372, 4.501], [0.0, 2.124, 4.501], [-8.495, 0.0, 5.954], [-8.495, 4.248, 5.954], [-4.247, 0.0, 5.954], [-4.247, 4.248, 5.954], [0.0, 0.0, 5.954], [0.0, 4.248, 5.954], [-10.618, 0.0, 7.501], [-10.618, 4.248, 7.501], [-6.371, 0.0, 7.501], [-6.371, 4.248, 7.501], [-2.124, 0.0, 7.501], [-2.124, 4.248, 7.501], [-10.637, -2.124, 9.026], [-10.635, 2.124, 9.037], [-6.362, -2.123, 9.027], [-6.366, 2.126, 9.036], [-2.123, 6.37, 9.047], [-2.132, 2.127, 9.047], [-8.5, -2.129, 10.451], [-8.5, 2.122, 10.477], [-4.251, 6.364, 10.514], [-12.745, -2.126, 10.516], [-4.252, 2.163, 10.526], [-0.004, 6.32, 10.532], [-8.57, -0.017, 11.88], [-8.43, 4.26, 11.886], [-4.284, 0.012, 11.92], [-12.71, 4.229, 11.924], [-4.247, 4.275, 12.016], [-0.007, 4.208, 12.025], [-6.447, 0.01, 13.511], [-10.55, 4.192, 13.525], [-2.129, -0.014, 13.556], [-6.402, 4.272, 13.572], [-10.588, -0.055, 13.578], [-2.132, 4.233, 13.604], [-6.943, 2.144, 15.062], [-10.037, 2.065, 15.073], [-10.086, -2.165, 15.121], [-6.88, -2.12, 15.126], [-1.944, 6.343, 15.211], [-2.323, 2.13, 15.221], [-12.597, -3.847, 15.274], [-4.41, -0.348, 15.293], [-8.5, 0.703, 17.372], [-8.485, 3.48, 17.374], [-8.494, -2.158, 17.444], [-0.861, 4.904, 17.475], [-11.053, -0.706, 17.483], [-3.398, 3.547, 17.49], [-5.947, 4.892, 17.479], [-3.483, 6.378, 17.509], [-0.763, 2.075, 17.525], [-11.016, -3.568, 17.567], [-5.861, 2.07, 17.569], [-0.875, 7.708, 17.576], [-11.12, 2.108, 17.579], [-5.976, -0.752, 17.57], [-3.351, 0.739, 17.606], [-9.364, -0.735, 19.844], [-9.353, 4.916, 19.868], [-1.728, 3.498, 19.898], [-6.843, 3.506, 19.882], [-4.29, 4.929, 19.884], [-9.378, 2.091, 19.887], [-6.85, 0.675, 19.9], [-11.947, 0.669, 19.909], [-6.84, -2.162, 19.914], [-4.283, -0.723, 19.935], [-1.755, 6.327, 19.935], [-11.915, -2.15, 19.94], [-1.716, 0.669, 19.958], [-11.934, 3.513, 19.953], [-4.277, 2.108, 19.964], [-2.631, 4.918, 22.3], [-2.624, -0.739, 22.328], [-5.175, 6.342, 22.295], [-7.723, 4.924, 22.29], [-10.262, 3.512, 22.301], [-0.077, 6.34, 22.315], [-2.62, 2.094, 22.323], [-5.18, 0.678, 22.314], [-7.728, -0.736, 22.29], [-10.259, -2.153, 22.285], [-0.068, 0.681, 22.337], [-5.18, 3.519, 22.3], [-7.723, 2.096, 22.286], [-10.271, 0.674, 22.28], [-0.079, 3.511, 22.314], [-3.511, 6.34, 24.693], [-3.509, 0.679, 24.709], [-6.058, -0.738, 24.686], [-8.607, -2.153, 24.684], [-11.15, -3.567, 24.708], [-0.954, 7.76, 24.71], [-3.51, 3.511, 24.701], [-6.052, 2.097, 24.686], [-8.611, 0.679, 24.678], [-11.154, -0.738, 24.698], [-0.958, 2.096, 24.715], [-6.057, 4.929, 24.686], [-8.606, 3.512, 24.684], [-11.152, 2.094, 24.7], [-0.959, 4.924, 24.7]]}, "structure_relaxed_in_r2scan": {"lattice_angstrom": [[0.0, 8.496, 0.0], [-12.742, -4.248, 0.0], [2.006, 4.23, 43.95]], "species": ["Ag", "Ag", "Ag", "Ag", "Ag", "Ag", "Ag", "Ag", "Ag", "Ag", "Ag", "Ag", "Ag", "Ag", "Ag", "Ag", "Ag", "Ag", "Ag", "Ag", "Ag", "Ag", "Ag", "Ag", "Ag", "Ag", "Ag", "Ag", "Ag", "Ag", "In", "Ag", "In", "Ag", "In", "In", "In", "In", "As", "As", "As", "As", "As", "As", "In", "In", "In", "In", "In", "In", "P", "P", "P", "P", "P", "P", "In", "In", "In", "In", "In", "In", "As", "As", "As", "As", "As", "As", "In", "In", "In", "In", "In", "In", "P", "P", "P", "P", "P", "P", "In", "In", "In", "In", "In", "In", "As", "As", "As", "As", "As", "As", "In", "In", "In", "In", "In", "In", "P", "P", "P", "P", "P", "P", "In", "In", "In", "In", "In", "In", "As", "As", "As", "As", "As", "As", "In", "In", "In", "In", "In", "In", "P", "P", "P", "P", "P", "P", "In", "In", "In", "In", "In", "In", "As", "As", "As", "As", "As", "As", "In", "In", "In", "In", "In", "In", "Ag", "Ag", "Ag", "Ag", "Ag", "Ag", "Ag", "Ag", "Ag", "Ag", "Ag", "Ag", "Ag", "Ag", "Ag", "Ag", "Ag", "Ag", "Ag", "Ag", "Ag", "Ag", "Ag", "Ag", "Ag", "Ag", "Ag", "Ag", "Ag", "Ag", "Ag", "Ag", "Ag", "Ag", "Ag", "Ag", "Ag", "Ag", "Ag", "Ag", "Ag", "Ag", "Ag", "Ag", "Ag", "Ag", "Ag", "Ag", "Ag", "Ag", "Ag", "Ag", "Ag", "Ag", "Ag", "Ag", "Ag", "Ag", "Ag", "Ag", "Ag", "Ag"], "cartesian_positions_angstrom": [[-8.93, -0.707, -16.919], [-8.936, 4.974, -16.928], [-3.819, 2.131, -16.927], [-8.927, 2.133, -16.91], [-11.488, 0.726, -16.891], [-3.837, -0.697, -16.892], [-6.393, 0.738, -16.886], [-11.492, 3.547, -16.898], [-6.394, 3.529, -16.887], [-3.837, 4.966, -16.896], [-6.364, -2.117, -16.883], [-11.439, -2.116, -16.889], [-1.286, 0.726, -16.888], [-1.298, 6.38, -16.863], [-1.284, 3.537, -16.886], [-7.228, 4.974, -14.564], [-7.227, -0.705, -14.565], [-9.836, 0.722, -14.564], [-4.708, 0.745, -14.566], [-9.835, 3.545, -14.569], [-4.711, 3.524, -14.565], [-12.352, -3.501, -14.553], [-12.352, -0.727, -14.555], [-2.16, -0.673, -14.487], [-2.161, 4.94, -14.486], [-12.379, 2.133, -14.466], [-4.676, 6.382, -14.464], [-9.701, -2.113, -14.346], [-2.167, 2.137, -14.419], [-7.358, 2.136, -14.328], [-8.505, 4.253, -12.213], [-5.404, 2.132, -12.207], [-8.505, 0.014, -12.212], [-11.602, -2.115, -12.204], [-4.18, -0.526, -12.132], [-4.18, 4.797, -12.13], [-0.069, 4.792, -12.124], [-0.05, 7.962, -12.124], [-10.617, 0.019, -10.566], [-6.379, 4.268, -10.577], [-6.378, -0.008, -10.576], [-10.609, 4.235, -10.56], [-2.117, -0.035, -10.524], [-2.128, 4.278, -10.52], [-10.623, -2.119, -8.958], [-10.616, 2.126, -8.94], [-6.372, -2.119, -8.946], [-6.365, 2.128, -8.96], [-2.124, 6.37, -8.937], [-2.124, 2.121, -8.992], [-8.495, -2.124, -7.501], [-8.495, 2.124, -7.501], [-4.247, 6.372, -7.501], [-4.247, 2.124, -7.501], [0.0, 6.372, -7.501], [0.0, 2.124, -7.501], [-8.495, 0.0, -6.048], [-8.495, 4.248, -6.048], [-4.247, 0.0, -6.048], [-4.247, 4.248, -6.048], [0.0, 0.0, -6.048], [0.0, 4.248, -6.048], [-10.618, 0.0, -4.501], [-10.618, 4.248, -4.501], [-6.371, 0.0, -4.501], [-6.371, 4.248, -4.501], [-2.124, 0.0, -4.501], [-2.124, 4.248, -4.501], [-10.618, -2.124, -2.952], [-10.618, 2.124, -2.952], [-6.371, -2.124, -2.952], [-6.371, 2.124, -2.952], [-2.124, 6.372, -2.952], [-2.124, 2.124, -2.952], [-8.495, -2.124, -1.5], [-8.495, 2.124, -1.5], [-4.247, 6.372, -1.5], [-4.247, 2.124, -1.5], [0.0, 6.372, -1.5], [0.0, 2.124, -1.5], [-8.495, 0.0, -0.047], [-8.495, 4.248, -0.047], [-4.247, 0.0, -0.047], [-4.247, 4.248, -0.047], [0.0, 0.0, -0.047], [0.0, 4.248, -0.047], [-10.618, 0.0, 1.5], [-10.618, 4.248, 1.5], [-6.371, 0.0, 1.5], [-6.371, 4.248, 1.5], [-2.124, 0.0, 1.5], [-2.124, 4.248, 1.5], [-10.618, -2.124, 3.048], [-10.618, 2.124, 3.048], [-6.371, -2.124, 3.048], [-6.371, 2.124, 3.048], [-2.124, 6.372, 3.048], [-2.124, 2.124, 3.048], [-8.495, -2.124, 4.501], [-8.495, 2.124, 4.501], [-4.247, 6.372, 4.501], [-4.247, 2.124, 4.501], [0.0, 6.372, 4.501], [0.0, 2.124, 4.501], [-8.495, 0.0, 5.954], [-8.495, 4.248, 5.954], [-4.247, 0.0, 5.954], [-4.247, 4.248, 5.954], [0.0, 0.0, 5.954], [0.0, 4.248, 5.954], [-10.618, 0.0, 7.501], [-10.618, 4.248, 7.501], [-6.371, 0.0, 7.501], [-6.371, 4.248, 7.501], [-2.124, 0.0, 7.501], [-2.124, 4.248, 7.501], [-10.633, -2.124, 9.041], [-10.631, 2.122, 9.05], [-6.366, -2.124, 9.042], [-6.369, 2.124, 9.051], [-2.124, 6.369, 9.058], [-2.133, 2.126, 9.057], [-8.501, -2.125, 10.466], [-8.501, 2.122, 10.483], [-4.254, 6.367, 10.51], [-12.746, -2.126, 10.508], [-4.253, 2.166, 10.52], [-0.005, 6.323, 10.522], [-8.57, -0.014, 11.917], [-8.439, 4.259, 11.916], [-4.294, 0.015, 11.923], [-12.707, 4.226, 11.923], [-4.252, 4.278, 12.027], [-0.011, 4.208, 12.026], [-6.436, 0.032, 13.52], [-10.57, 4.202, 13.523], [-2.13, -0.007, 13.539], [-6.397, 4.278, 13.576], [-10.615, -0.044, 13.578], [-2.131, 4.236, 13.605], [-6.942, 2.158, 15.114], [-10.074, 2.076, 15.112], [-10.11, -2.151, 15.149], [-6.867, -2.113, 15.156], [-1.946, 6.351, 15.227], [-2.349, 2.124, 15.24], [-12.615, -3.812, 15.303], [-4.4, -0.397, 15.317], [-8.516, 0.694, 17.424], [-8.484, 3.468, 17.43], [-8.5, -2.166, 17.463], [-0.878, 4.906, 17.508], [-11.061, -0.713, 17.515], [-3.396, 3.536, 17.52], [-5.947, 4.884, 17.49], [-3.488, 6.372, 17.538], [-0.773, 2.072, 17.551], [-11.015, -3.579, 17.571], [-5.868, 2.077, 17.612], [-0.87, 7.708, 17.586], [-11.113, 2.098, 17.626], [-5.987, -0.749, 17.578], [-3.369, 0.729, 17.614], [-9.359, -0.735, 19.865], [-9.353, 4.91, 19.873], [-1.726, 3.492, 19.91], [-6.842, 3.508, 19.9], [-4.295, 4.922, 19.895], [-9.374, 2.087, 19.917], [-6.847, 0.672, 19.911], [-11.959, 0.666, 19.921], [-6.839, -2.163, 19.909], [-4.282, -0.72, 19.943], [-1.76, 6.333, 19.946], [-11.912, -2.154, 19.945], [-1.718, 0.667, 19.96], [-11.935, 3.512, 19.964], [-4.274, 2.101, 19.984], [-2.623, 4.918, 22.29], [-2.613, -0.736, 22.326], [-5.169, 6.341, 22.28], [-7.715, 4.927, 22.277], [-10.258, 3.516, 22.301], [-0.074, 6.339, 22.315], [-2.613, 2.095, 22.316], [-5.182, 0.68, 22.316], [-7.714, -0.736, 22.292], [-10.25, -2.153, 22.275], [-0.061, 0.687, 22.332], [-5.179, 3.523, 22.299], [-7.718, 2.096, 22.285], [-10.271, 0.67, 22.271], [-0.074, 3.506, 22.307], [-3.5, 6.346, 24.666], [-3.509, 0.688, 24.688], [-6.043, -0.734, 24.68], [-8.594, -2.144, 24.664], [-11.136, -3.557, 24.7], [-0.939, 7.77, 24.69], [-3.507, 3.518, 24.68], [-6.043, 2.107, 24.678], [-8.602, 0.685, 24.656], [-11.143, -0.738, 24.681], [-0.952, 2.105, 24.702], [-6.044, 4.941, 24.677], [-8.588, 3.523, 24.666], [-11.13, 2.1, 24.683], [-0.944, 4.93, 24.68]]}}, {"contact_face": "(111)", "contact_strains_percent": [3.5, -0.4], "area_angstrom2": 90.2, "formula": "Ag75As25In50P20", "electron_barrier_eV": -0.05, "hole_barrier_eV": 0.8, "interface_energy_J_per_m2": 0.72, "k_mesh": [4, 2, 1], "largest_force_eV_per_angstrom": 0.036, "relaxation_settled": true, "thickest_mixed_layer_angstrom": 0.0, "contact_atoms": 75, "contact_atoms_over_3.6_angstrom_from_the_semiconductors": 48, "structure_from_the_learned_potential": {"lattice_angstrom": [[4.247, 4.248, 0.0], [-12.742, 8.496, 0.0], [2.215, -1.81, 43.709]], "species": ["Ag", "Ag", "Ag", "Ag", "Ag", "Ag", "Ag", "Ag", "Ag", "Ag", "Ag", "Ag", "Ag", "Ag", "Ag", "Ag", "Ag", "Ag", "Ag", "Ag", "Ag", "Ag", "Ag", "Ag", "Ag", "Ag", "In", "In", "In", "In", "In", "As", "As", "As", "As", "As", "In", "In", "In", "In", "In", "P", "P", "P", "P", "P", "In", "In", "In", "In", "In", "As", "As", "As", "As", "As", "In", "In", "In", "In", "In", "P", "P", "P", "P", "P", "In", "In", "In", "In", "In", "As", "As", "As", "As", "As", "In", "In", "In", "In", "In", "P", "P", "P", "P", "P", "In", "In", "In", "In", "In", "As", "As", "As", "As", "As", "In", "In", "In", "In", "In", "P", "P", "P", "P", "P", "In", "In", "In", "In", "In", "As", "As", "As", "As", "As", "In", "In", "In", "In", "In", "Ag", "Ag", "Ag", "Ag", "Ag", "Ag", "Ag", "Ag", "Ag", "Ag", "Ag", "Ag", "Ag", "Ag", "Ag", "Ag", "Ag", "Ag", "Ag", "Ag", "Ag", "Ag", "Ag", "Ag", "Ag", "Ag", "Ag", "Ag", "Ag", "Ag", "Ag", "Ag", "Ag", "Ag", "Ag", "Ag", "Ag", "Ag", "Ag", "Ag", "Ag", "Ag", "Ag", "Ag", "Ag", "Ag", "Ag", "Ag", "Ag"], "cartesian_positions_angstrom": [[-1.02, 5.005, -16.924], [-0.285, 2.159, -16.887], [-3.134, 2.85, -16.927], [-1.75, 7.814, -16.922], [-3.87, 5.686, -16.916], [1.817, 4.274, -16.829], [-4.563, 8.502, -16.848], [-6.671, 6.405, -16.839], [-9.511, 7.083, -16.788], [-8.074, 12.058, -16.775], [-7.367, 9.244, -16.762], [-10.189, 9.941, -16.737], [-1.518, 3.41, -14.616], [-4.37, 4.022, -14.624], [-2.292, 6.181, -14.574], [0.561, 5.51, -14.538], [-0.811, 0.599, -14.513], [-2.912, 9.037, -14.518], [-7.886, 7.564, -14.47], [1.298, 2.646, -14.427], [-5.071, 6.868, -14.442], [-10.686, 8.316, -14.373], [-5.719, 9.714, -14.377], [-8.573, 10.483, -14.362], [-2.117, 2.019, -12.297], [-0.777, 6.765, -12.257], [0.048, 3.961, -12.171], [-4.314, 8.429, -12.138], [-8.468, 12.208, -12.102], [-8.542, 8.868, -12.096], [-4.173, 5.296, -12.124], [-6.345, 4.29, -10.632], [-2.134, 4.323, -10.588], [2.148, 4.154, -10.515], [-10.636, 8.468, -10.543], [-6.417, 8.518, -10.536], [-6.356, 10.612, -8.941], [-2.104, 6.45, -8.942], [-6.379, 6.394, -8.958], [2.112, 2.044, -8.909], [-2.136, 2.132, -8.976], [-8.495, 6.372, -7.501], [0.0, 6.372, -7.501], [-4.247, 6.372, -7.501], [-8.495, 10.62, -7.501], [0.0, 2.124, -7.501], [-8.495, 8.496, -6.048], [-4.247, 4.248, -6.048], [-4.247, 8.496, -6.048], [0.0, 0.0, -6.048], [0.0, 4.248, -6.048], [-10.618, 8.496, -4.501], [-6.371, 4.248, -4.501], [-6.371, 8.496, -4.501], [2.124, 4.248, -4.501], [-2.124, 4.248, -4.501], [-6.371, 10.62, -2.952], [-2.124, 6.372, -2.952], [-6.371, 6.372, -2.952], [2.124, 2.124, -2.952], [-2.124, 2.124, -2.952], [-8.495, 6.372, -1.5], [0.0, 6.372, -1.5], [-4.247, 6.372, -1.5], [-8.495, 10.62, -1.5], [0.0, 2.124, -1.5], [-8.495, 8.496, -0.047], [-4.247, 4.248, -0.047], [-4.247, 8.496, -0.047], [0.0, 0.0, -0.047], [0.0, 4.248, -0.047], [-10.618, 8.496, 1.5], [-6.371, 4.248, 1.5], [-6.371, 8.496, 1.5], [2.124, 4.248, 1.5], [-2.124, 4.248, 1.5], [-6.371, 10.62, 3.048], [-2.124, 6.372, 3.048], [-6.371, 6.372, 3.048], [2.124, 2.124, 3.048], [-2.124, 2.124, 3.048], [-8.495, 6.372, 4.501], [0.0, 6.372, 4.501], [-4.247, 6.372, 4.501], [-8.495, 10.62, 4.501], [0.0, 2.124, 4.501], [-8.495, 8.496, 5.954], [-4.247, 4.248, 5.954], [-4.247, 8.496, 5.954], [0.0, 0.0, 5.954], [0.0, 4.248, 5.954], [-10.618, 8.496, 7.501], [-6.371, 4.248, 7.501], [-6.371, 8.496, 7.501], [2.124, 4.248, 7.501], [-2.124, 4.248, 7.501], [-6.369, 10.621, 9.037], [-2.152, 6.375, 9.036], [-6.357, 6.375, 9.047], [2.099, 2.119, 9.043], [-2.112, 2.126, 9.033], [-0.006, 6.371, 10.45], [-8.499, 10.58, 10.492], [-8.492, 6.389, 10.501], [-4.251, 6.377, 10.533], [-0.008, 2.126, 10.528], [4.162, 4.202, 11.912], [-4.246, 4.203, 11.932], [-4.237, 8.537, 11.957], [-0.022, 4.299, 11.941], [-8.494, 8.489, 11.984], [-10.694, 8.436, 13.525], [-2.135, 4.234, 13.53], [-6.345, 4.253, 13.54], [2.078, 4.209, 13.544], [-6.341, 8.46, 13.606], [1.399, 2.115, 15.038], [-5.675, 6.31, 15.08], [-1.798, 2.094, 15.063], [-2.337, 6.372, 15.08], [-6.282, 10.604, 15.218], [-8.738, 9.004, 15.324], [-4.564, 8.964, 17.386], [-3.93, 6.114, 17.346], [-1.751, 8.229, 17.354], [-0.246, 2.55, 17.351], [-3.155, 3.251, 17.343], [-12.313, 8.198, 17.403], [1.814, 4.676, 17.378], [-1.005, 5.417, 17.381], [-10.124, 10.352, 17.52], [-9.495, 7.492, 17.579], [-6.752, 6.816, 17.561], [-7.354, 9.633, 17.634], [-4.357, 4.491, 19.71], [-1.514, 3.774, 19.701], [-0.802, 0.948, 19.74], [-2.257, 6.601, 19.743], [-5.049, 7.322, 19.81], [1.307, 3.081, 19.76], [-7.188, 5.158, 19.823], [0.592, 5.908, 19.747], [-10.722, 8.732, 19.844], [-8.579, 10.877, 19.882], [-5.736, 10.13, 19.916], [-7.89, 8.015, 19.918], [-3.441, 7.808, 22.173], [-0.628, 7.126, 22.091], [-5.56, 5.69, 22.156], [-2.749, 4.987, 22.088], [0.078, 4.293, 22.094], [2.917, 3.596, 22.134], [-6.961, 11.358, 22.218], [-2.036, 2.174, 22.078], [0.8, 1.46, 22.13], [-9.098, 9.237, 22.214], [-6.259, 8.51, 22.236], [-8.369, 6.385, 22.238], [-3.961, 6.203, 24.516], [-1.145, 5.504, 24.447], [-6.076, 4.078, 24.523], [-3.265, 3.385, 24.447], [-0.426, 2.676, 24.444], [-10.32, 10.468, 24.491], [-7.48, 9.736, 24.576], [1.695, 4.812, 24.441], [-12.444, 8.328, 24.488], [-9.582, 7.609, 24.568], [-6.766, 6.902, 24.596], [-4.65, 9.024, 24.573]]}, "structure_relaxed_in_r2scan": {"lattice_angstrom": [[4.247, 4.248, 0.0], [-12.742, 8.496, 0.0], [2.212, -1.788, 43.7]], "species": ["Ag", "Ag", "Ag", "Ag", "Ag", "Ag", "Ag", "Ag", "Ag", "Ag", "Ag", "Ag", "Ag", "Ag", "Ag", "Ag", "Ag", "Ag", "Ag", "Ag", "Ag", "Ag", "Ag", "Ag", "Ag", "Ag", "In", "In", "In", "In", "In", "As", "As", "As", "As", "As", "In", "In", "In", "In", "In", "P", "P", "P", "P", "P", "In", "In", "In", "In", "In", "As", "As", "As", "As", "As", "In", "In", "In", "In", "In", "P", "P", "P", "P", "P", "In", "In", "In", "In", "In", "As", "As", "As", "As", "As", "In", "In", "In", "In", "In", "P", "P", "P", "P", "P", "In", "In", "In", "In", "In", "As", "As", "As", "As", "As", "In", "In", "In", "In", "In", "P", "P", "P", "P", "P", "In", "In", "In", "In", "In", "As", "As", "As", "As", "As", "In", "In", "In", "In", "In", "Ag", "Ag", "Ag", "Ag", "Ag", "Ag", "Ag", "Ag", "Ag", "Ag", "Ag", "Ag", "Ag", "Ag", "Ag", "Ag", "Ag", "Ag", "Ag", "Ag", "Ag", "Ag", "Ag", "Ag", "Ag", "Ag", "Ag", "Ag", "Ag", "Ag", "Ag", "Ag", "Ag", "Ag", "Ag", "Ag", "Ag", "Ag", "Ag", "Ag", "Ag", "Ag", "Ag", "Ag", "Ag", "Ag", "Ag", "Ag", "Ag"], "cartesian_positions_angstrom": [[-1.02, 5.005, -16.945], [-0.285, 2.147, -16.903], [-3.132, 2.847, -16.944], [-1.755, 7.814, -16.929], [-3.861, 5.688, -16.942], [1.82, 4.276, -16.837], [-4.57, 8.494, -16.86], [-6.672, 6.406, -16.846], [-9.514, 7.081, -16.798], [-8.074, 12.05, -16.783], [-7.369, 9.247, -16.776], [-10.196, 9.95, -16.748], [-1.513, 3.421, -14.637], [-4.374, 4.045, -14.645], [-2.297, 6.192, -14.594], [0.55, 5.522, -14.567], [-0.805, 0.602, -14.528], [-2.923, 9.04, -14.535], [-7.879, 7.596, -14.501], [1.3, 2.657, -14.462], [-5.076, 6.863, -14.468], [-10.688, 8.323, -14.407], [-5.715, 9.718, -14.403], [-8.564, 10.496, -14.38], [-2.128, 2.018, -12.352], [-0.755, 6.756, -12.286], [0.06, 3.966, -12.186], [-4.333, 8.433, -12.158], [-8.462, 12.182, -12.108], [-8.545, 8.846, -12.12], [-4.171, 5.295, -12.104], [-6.358, 4.259, -10.629], [-2.121, 4.321, -10.568], [2.155, 4.181, -10.503], [-10.639, 8.48, -10.526], [-6.423, 8.504, -10.521], [-6.355, 10.612, -8.956], [-2.107, 6.442, -8.941], [-6.379, 6.371, -8.971], [2.114, 2.054, -8.918], [-2.133, 2.14, -8.968], [-8.495, 6.372, -7.501], [0.0, 6.372, -7.501], [-4.247, 6.372, -7.501], [-8.495, 10.62, -7.501], [0.0, 2.124, -7.501], [-8.495, 8.496, -6.048], [-4.247, 4.248, -6.048], [-4.247, 8.496, -6.048], [0.0, 0.0, -6.048], [0.0, 4.248, -6.048], [-10.618, 8.496, -4.501], [-6.371, 4.248, -4.501], [-6.371, 8.496, -4.501], [2.124, 4.248, -4.501], [-2.124, 4.248, -4.501], [-6.371, 10.62, -2.952], [-2.124, 6.372, -2.952], [-6.371, 6.372, -2.952], [2.124, 2.124, -2.952], [-2.124, 2.124, -2.952], [-8.495, 6.372, -1.5], [0.0, 6.372, -1.5], [-4.247, 6.372, -1.5], [-8.495, 10.62, -1.5], [0.0, 2.124, -1.5], [-8.495, 8.496, -0.047], [-4.247, 4.248, -0.047], [-4.247, 8.496, -0.047], [0.0, 0.0, -0.047], [0.0, 4.248, -0.047], [-10.618, 8.496, 1.5], [-6.371, 4.248, 1.5], [-6.371, 8.496, 1.5], [2.124, 4.248, 1.5], [-2.124, 4.248, 1.5], [-6.371, 10.62, 3.048], [-2.124, 6.372, 3.048], [-6.371, 6.372, 3.048], [2.124, 2.124, 3.048], [-2.124, 2.124, 3.048], [-8.495, 6.372, 4.501], [0.0, 6.372, 4.501], [-4.247, 6.372, 4.501], [-8.495, 10.62, 4.501], [0.0, 2.124, 4.501], [-8.495, 8.496, 5.954], [-4.247, 4.248, 5.954], [-4.247, 8.496, 5.954], [0.0, 0.0, 5.954], [0.0, 4.248, 5.954], [-10.618, 8.496, 7.501], [-6.371, 4.248, 7.501], [-6.371, 8.496, 7.501], [2.124, 4.248, 7.501], [-2.124, 4.248, 7.501], [-6.367, 10.62, 9.047], [-2.148, 6.373, 9.048], [-6.355, 6.374, 9.055], [2.102, 2.119, 9.05], [-2.112, 2.125, 9.046], [-0.006, 6.373, 10.454], [-8.501, 10.59, 10.483], [-8.49, 6.391, 10.494], [-4.248, 6.378, 10.525], [-0.007, 2.131, 10.518], [4.164, 4.21, 11.912], [-4.255, 4.21, 11.942], [-4.234, 8.535, 11.957], [-0.009, 4.296, 11.95], [-8.495, 8.494, 11.982], [-10.692, 8.466, 13.512], [-2.133, 4.238, 13.5], [-6.355, 4.258, 13.53], [2.096, 4.238, 13.529], [-6.343, 8.481, 13.58], [1.44, 2.146, 15.064], [-5.7, 6.328, 15.089], [-1.864, 2.123, 15.099], [-2.341, 6.366, 15.093], [-6.298, 10.627, 15.213], [-8.726, 8.993, 15.374], [-4.549, 8.939, 17.442], [-3.936, 6.102, 17.356], [-1.741, 8.214, 17.386], [-0.234, 2.534, 17.35], [-3.156, 3.243, 17.381], [-12.309, 8.191, 17.451], [1.822, 4.677, 17.407], [-1.009, 5.407, 17.396], [-10.116, 10.344, 17.551], [-9.496, 7.461, 17.593], [-6.746, 6.797, 17.583], [-7.335, 9.638, 17.646], [-4.349, 4.48, 19.724], [-1.51, 3.762, 19.711], [-0.797, 0.939, 19.75], [-2.268, 6.59, 19.744], [-5.054, 7.313, 19.83], [1.31, 3.072, 19.769], [-7.185, 5.146, 19.835], [0.586, 5.895, 19.751], [-10.722, 8.723, 19.858], [-8.579, 10.87, 19.904], [-5.738, 10.121, 19.94], [-7.887, 8.015, 19.925], [-3.435, 7.809, 22.176], [-0.632, 7.131, 22.082], [-5.562, 5.686, 22.157], [-2.749, 4.985, 22.088], [0.072, 4.3, 22.088], [2.907, 3.604, 22.138], [-6.957, 11.362, 22.218], [-2.038, 2.169, 22.063], [0.802, 1.46, 22.141], [-9.108, 9.236, 22.216], [-6.262, 8.502, 22.249], [-8.357, 6.388, 22.232], [-3.97, 6.208, 24.504], [-1.144, 5.518, 24.436], [-6.078, 4.092, 24.522], [-3.27, 3.387, 24.434], [-0.429, 2.683, 24.426], [-10.313, 10.473, 24.488], [-7.481, 9.741, 24.564], [1.689, 4.824, 24.434], [-12.445, 8.329, 24.475], [-9.58, 7.611, 24.562], [-6.776, 6.912, 24.597], [-4.648, 9.033, 24.558]]}}], "notes_on_the_results": {"notes": ["at electron barriers under 0.10 eV the Fermi level is inside r²SCAN's own conduction band, whose electrons may hold the barrier up", "the search could add or remove atoms at the chemical potentials given, as if from a reservoir, and the interface energy includes what that gained; had the two crystals been their only source, with pure elements left over or the alloy's proportions shifted, the same cells would give 0.79 J/m², or less if those elements reacted in turn", "along (001) this ordered alloy is a stack of pure planes, and the search tried only three of each face's four endings, so which parent compound's layer meets the contact, and a surplus of up to a plane, may come from that limit or from only a slight preference"]}, "run_times": ["structure search with the learned potential PET-MAD, 7 runs (62 to 208 atoms): 335 to 1,242 s each on 16 vCPUs (AMD EPYC, Intel Xeon).", "r²SCAN relaxation in our DFT code, 3 runs (62 to 170 atoms): 46 to 398 s each on 16 vCPUs (AMD EPYC, Intel Xeon).", "r²SCAN single point in our DFT code (134 atoms): 477 s on 60 vCPUs (Intel Xeon).", "r²SCAN single point in our DFT code (62 atoms): 84 s on 16 vCPUs (Intel Xeon).", "r²SCAN relaxation in our DFT code (208 atoms): 274 s on 60 vCPUs (Intel Xeon).", "r²SCAN single point in our DFT code, 2 runs (170 to 208 atoms): 238 to 359 s each on 60 vCPUs (AMD EPYC)."]}